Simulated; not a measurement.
{"formula": "MgCo2IrC", "space_group": "P4/mmm", "property": "plasma frequency and Fermi velocity", "method": {"name": "r²SCAN", "program": "The DFT code and BoltzTraP2 26.3.1", "known_error": "In our tests on 28 metals, its plasma frequencies missed the measured ones by 13% in the median and were mostly too high, most of all in the magnets Fe and FeSn, at 1.7 and 2.6 times the measured."}, "notes": ["BoltzTraP2 interpolated the bands from 168 irreducible k-points. The sums over the Fermi surface are at 300 K, without spin–orbit coupling. The plasma frequency is Drude's, unscreened. All electrons are taken to have one mean free path λ, which isn't calculated. Correlations that make electrons heavier are left out.", "These are the figures of the magnetic order that is given, and can change much with that order.", "The remaining notes are on the crystal's structure and ground state.", "r²SCAN puts the magnetic metals Cr, Fe and Co too low in energy beside many of their compounds, so one that has been made can seem unstable, most of all where that element is among its competing phases.", "r²SCAN can give a metal moments that are too large, or that the real one lacks, and can choose the wrong order."], "structure": {"cell": {"a": 3.854, "c": 3.993}, "sites": [["Mg", "1a", 0, 0, 0], ["Co", "2e", 0, 0.5, 0.5], ["Ir", "1c", 0.5, 0.5, 0], ["C", "1d", 0.5, 0.5, 0.5]], "relaxed_in": "r²SCAN", "starting_structure": "a calculated one from the Alexandria database"}, "values": {"plasma_frequency_eV": 3.15, "rms_fermi_velocity_1e5_m_per_s": 4.01, "resistivity_times_mean_free_path_1e-16_ohm_m2": 20.3}, "ground_state": {"method": "r²SCAN", "program": "dft", "energy_above_hull_meV_per_atom": 107, "magnetic_order": "antiferromagnetic"}, "notes_on_the_results": {"notes": ["On their own k-mesh, these sums have 0.28 states per eV and atom at the Fermi level.", "The resistivity times λ is 21.3 × 10⁻¹⁶ Ω m² in the ab plane and 18.5 along c, with a harmonic mean of 20.3."]}, "run_times": {"this_property": ["r²SCAN single point with band energies, 3 runs (10 atoms, 810 k-points, spin-polarised): from 14 s (bands at 168 k-points) to 32 s (bands at 320 k-points) on 16 vCPUs, summing to 67 s.", "BoltzTraP2, band interpolation and Boltzmann transport, 2 runs (10 atoms, 10 bands): 4 s (168 irreducible k-points) and 5 s (72 irreducible k-points) on 4 vCPUs (AMD EPYC).", "Together these used 18 vCPU-minutes."]}}